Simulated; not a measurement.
{"formula": "La10Bi8O27", "space_group": "P1", "property": "surface energy and band edges", "of": {"face": "(0 1 -1)", "terminations": ["Bi2O (out of Bi2O5), with 4 O (out of Bi2O6) at 1.44 Å and La4O4 at 1.92 Å beneath it as cut", "Bi2O2 (out of Bi2O6), with 4 O (out of Bi2O5) at 1.49 Å and 2 La at 1.63 Å beneath it as cut"]}, "method": {"name": "r²SCAN on a slab", "program": "dft"}, "notes": ["The cut isn't flat, but goes round some atoms.", "The cut breaks 5.9 La–O (2.46 to 2.54 Å) bonds per nm², for the two new faces together.", "The slab's two sides differ, so its energy and stress are their means, and any pair of numbers is in the order of the terminations.", "The slab is bare and stoichiometric. A learned potential (PET-OMat) chose its cut.", "The values leave out spin–orbit coupling.", "The remaining notes are on the crystal's structure and ground state.", "The gap in r²SCAN is typically 20 to 30% too narrow, by our tests.", "With spin–orbit coupling a gap in r²SCAN is usually too narrow, so it needn't be nearer the real one than the gap without."], "caution": "Some of these results are doubtful; see the notes after them.", "structure": {"cell": {"a": 8.222, "b": 10.399, "c": 10.429, "alpha": 70.92, "beta": 78.59, "gamma": 78.57}, "sites": [["La", "1a", 0, 0, 0], ["La", "1a", 0.0014, 0.6818, 0.3094], ["La", "1a", 0.1707, 0.6763, 0.6381], ["La", "1a", 0.1753, 0.3406, 0.9488], ["La", "1a", 0.3389, 0.6752, 0.9698], ["La", "1a", 0.497, 0.7013, 0.3037], ["La", "1a", 0.5022, 0.0086, 0.9674], ["La", "1a", 0.6756, 0.6463, 0.6429], ["La", "1a", 0.6785, 0.3342, 0.9497], ["La", "1a", 0.8353, 0.6769, 0.9687], ["Bi", "1a", 0.0075, 0.3419, 0.6424], ["Bi", "1a", 0.1725, 0.0029, 0.3022], ["Bi", "1a", 0.3326, 0.3637, 0.2845], ["Bi", "1a", 0.3371, 0.9797, 0.6652], ["Bi", "1a", 0.4979, 0.3438, 0.6406], ["Bi", "1a", 0.6719, 0.0012, 0.3021], ["Bi", "1a", 0.8397, 0.3643, 0.2864], ["Bi", "1a", 0.8373, 0.9808, 0.6658], ["O", "1a", 0.0431, 0.7497, 0.075], ["O", "1a", 0.0712, 0.3894, 0.3207], ["O", "1a", 0.1142, 0.9199, 0.6191], ["O", "1a", 0.1307, 0.5862, 0.8797], ["O", "1a", 0.2032, 0.7845, 0.38], ["O", "1a", 0.2105, 0.0909, 0.081], ["O", "1a", 0.2249, 0.3947, 0.698], ["O", "1a", 0.2651, 0.9378, 0.8766], ["O", "1a", 0.3168, 0.5698, 0.2473], ["O", "1a", 0.3748, 0.3883, 0.0794], ["O", "1a", 0.41, 0.7677, 0.7074], ["O", "1a", 0.4487, 0.9499, 0.2537], ["O", "1a", 0.4641, 0.5655, 0.5521], ["O", "1a", 0.4678, 0.2662, 0.8583], ["O", "1a", 0.5419, 0.7694, 0.0549], ["O", "1a", 0.5602, 0.0284, 0.7241], ["O", "1a", 0.6341, 0.57, 0.893], ["O", "1a", 0.6997, 0.0894, 0.085], ["O", "1a", 0.7083, 0.7828, 0.3913], ["O", "1a", 0.7279, 0.3929, 0.6945], ["O", "1a", 0.7726, 0.5709, 0.2477], ["O", "1a", 0.8247, 0.9386, 0.8773], ["O", "1a", 0.8486, 0.7691, 0.7063], ["O", "1a", 0.8874, 0.385, 0.0819], ["O", "1a", 0.9471, 0.9462, 0.2503], ["O", "1a", 0.9696, 0.2532, 0.8624], ["O", "1a", 0.9745, 0.5599, 0.5581]], "relaxed_in": "r²SCAN", "starting_structure": "a calculated one from the Materials Project", "slab": {"atoms": 135, "thickness_A": 18.1, "surface_cell": {"a": 8.22, "b": 16.96, "gamma": 76.0}}}, "values": {"mean_surface_energy_J_per_m2": null, "ionisation_energy_eV": null, "electron_affinity_eV": null}, "ground_state": {"method": "r²SCAN", "program": "dft", "energy_above_hull_meV_per_atom": 3, "magnetic_order": "none"}, "notes_on_the_results": {"notes": ["As cut, the slab seems to have an electric field inside, from a polar cut or from charge that passes between its sides, and it wasn't relaxed. Another termination of this face needn't have one. Such a field tilts a slab's levels, and makes its energy depend on its thickness. So its figures are unreliable, and none is given as a value.", "The remaining notes are on the crystal's structure and ground state.", "The ground state's band edges weren't searched for again with spin–orbit coupling, so its gap with that may be too wide."], "on_the_method": {"known_error": "None applies, since it gives no value."}}, "run_times": {"this_property": ["The learned potential PET-OMat, first guess at the structure, which DFT may not use (45 atoms): 14 s on 4 vCPUs (AMD EPYC).", "The learned potential PET-OMat, screening and relaxations of candidate slabs, 7 runs: from 13 s (at most 128 atoms) to 6.7 min (at most 200 atoms, 2 faces) on 16 vCPUs, summing to 26 min.", "r²SCAN single point, 13 runs: from 19 s (45 atoms, 18 k-points) to 5.6 min (180 atoms, 6 k-points, cell with vacuum) on 16 vCPUs (AMD EPYC), summing to 32 min.", "r²SCAN single point, 3 runs (135 atoms, cell with vacuum): from 6.3 min (28 k-points) to 8.9 min (42 k-points) on 32 vCPUs (AMD EPYC), summing to 23 min.", "r²SCAN single point with band energies, 2 runs (45 atoms, bands at 1 k-point): 16 s (8 k-points) and 17 s (12 k-points) on 16 vCPUs (AMD EPYC).", "HSE06 single point with band energies (45 atoms, 12 k-points, bands at 2 k-points): 59 s on 32 vCPUs (AMD EPYC).", "Together these used 28 vCPU-hours.", "These runs were for 5 cuts of its faces together."]}}